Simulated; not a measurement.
{"formula": "EuCoOSe", "space_group": "P6_3mc", "property": "relaxed structure and formation energy", "method": {"name": "r²SCAN", "program": "dft", "known_error": "On magnetic metals in our tests, it missed measured formation enthalpies by 0.08 eV per atom and volumes by 2% on average. Its competing phases and elements may have used any of our builds. Put on one zero, their energies agreed within 0.13 meV per atom in nine of ten, but about one magnetic run in fifty ended in another state."}, "notes": ["A learned potential took the relaxation's first steps, and DFT finished it. No distortion of lower symmetry was looked for, except any that an order of spins or orbitals brings, so the crystal may be unstable against one.", "The hull is built from a list of measured and predicted phases of these elements, in the same method. Most of those were relaxed by a learned potential and then loosely by DFT, which in a few left the potential's cell as it was.", "In our tests the cohesive energies of 22 transition metals missed by 0.4 eV per atom on average, and a compound carries its elements' errors in proportion.", "r²SCAN can make the volume of a compound of divalent Eu 5% too small.", "r²SCAN can give a metal moments that are too large, or that the real one lacks, and can choose the wrong order."], "caution": "Some of these results are doubtful; see the notes after them.", "structure": {"cell": {"a": 3.963, "c": 11.01}, "sites": [["Eu", "2b", "1/3", "2/3", 0], ["Co", "2a", 0, 0, 0.2252], ["O", "2a", 0, 0, 0.0553], ["Se", "2b", "1/3", "2/3", 0.3013]], "relaxed_in": "r²SCAN", "before_relaxation": {"source": "a calculated one from the Open Quantum Materials Database", "space_group": "P6_3mc", "cell": {"a": 3.956, "c": 11.291}, "sites": [["Eu", "2b", "1/3", "2/3", 0], ["Co", "2a", 0, 0, 0.2203], ["O", "2a", 0, 0, 0.055], ["Se", "2b", "1/3", "2/3", 0.3002]]}}, "values": {"formation_energy_eV_per_atom": -1.833, "energy_above_hull_meV_per_atom": 0, "cohesive_energy_eV_per_atom": 4.9, "band_gap_eV": 0.0, "states_at_fermi_level_per_eV_per_atom": 0.35, "unenhanced_sommerfeld_coefficient_mJ_per_K2_per_mol_of_atoms": 0.82, "density_g_per_cm3": 6.78, "volume_Å3_per_atom": 18.72, "magnetic_order": "ferrimagnetic", "kind_of_order_is_decided_in_this_method": true, "net_moment_μB_per_formula_unit": 4.0, "dimensions_of_bonding": 3, "is_polar": true, "nearest_neighbours_Å": {"Co–O": 1.87, "Eu–O": 2.37, "Co–Se": 2.44}, "neighbours": {"Eu": "3 O at 2.37 Å and 4 Se (3 at 3.17 and 1 at 3.32 Å)", "Co": "1 O at 1.87 Å and 3 Se at 2.44 Å [CoOSe₃ tetrahedron]", "O": "1 Co at 1.87 Å and 3 Eu at 2.37 Å", "Se": "3 Co at 2.44 Å and 4 Eu (3 at 3.17 and 1 at 3.32 Å)"}, "shortest_distances_of_other_pairs_Å": {"Eu–Co": 3.37, "Eu–Eu": 3.96, "Co–Co": 3.96}, "lowest_mixture_of_other_formulas": [{"formula": "Eu3O3Se", "space_group": "C2/m", "share_of_atoms": 0.583, "formation_energy_eV_per_atom": -2.963, "structure_is_by_analogy": true}, {"formula": "CoSe", "space_group": "F-43m", "share_of_atoms": 0.333, "formation_energy_eV_per_atom": -0.304, "structure_is_by_analogy": true}, {"formula": "Co", "share_of_atoms": 0.083}], "energy_above_that_mixture_meV_per_atom": -4}, "notes_on_the_results": {"notes": ["The states at the Fermi level are averaged over about 0.1 eV. Its bands overlap so little that this average may be what gives it most of them, so they and the Sommerfeld coefficient are only rough.", "Through its 3 O and 4 Se, Eu shares edges with 6 Eu and 6 Co, and corners with 6 Eu and 3 Co. Through its 1 O and 3 Se, Co shares edges with 6 Eu, and corners with 3 Eu and 6 Co (Co–Se–Co 109°).", "The formation energy is relative to distorted bcc Eu (antiferromagnetic in r²SCAN), ferromagnetic fcc Co (lower in r²SCAN than its usual form), O₂ molecules and trigonal Se.", "Another structure of this formula, one built by analogy with a form of EuCuOSe, in space group P4/nmm, lies 37 meV per atom above the crystal.", "Any gap is under 0.05 eV, as the valence and conduction bands touch or nearly do. r²SCAN puts europium's filled 4f states too high, which often closes a gap, and then makes its magnetic order unreliable. In that functional the crystal's electrons nearly fill whole bands, so the real one may well be a semiconductor."]}, "run_times": {"relaxation_and_ground_state": ["The learned potential PET-OMat, first guess at the structure, which DFT may not use (8 atoms): 7 s on 4 vCPUs (AMD EPYC).", "r²SCAN single point, 14 runs (8 atoms, spin-polarised): from 28 s (72 k-points) to 81 s (735 k-points) on 4 vCPUs (Intel Xeon), summing to 12 min.", "r²SCAN single point, 4 runs (16 atoms, 200 k-points, spin-polarised, light settings): 18 to 39 s each on 16 vCPUs (Intel Xeon), summing to 1.9 min.", "r²SCAN relaxation, 2 runs (8 atoms, 400 k-points, spin-polarised, 5 steps): 27 to 31 s each on 16 vCPUs (Intel Xeon).", "r²SCAN single point with band energies (8 atoms, 735 k-points, bands at 152 k-points, spin-polarised): 48 s on 16 vCPUs (Intel Xeon).", "r²SCAN single point with band energies (8 atoms, 735 k-points, bands at 3 k-points, spin-polarised): 53 s on 4 vCPUs (Intel Xeon).", "Together these used 1.8 vCPU-hours."]}}